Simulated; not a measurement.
{"formula": "CsSmCdSe3", "space_group": "Cmcm", "property": "the gap in a hybrid whose share of exact exchange follows the crystal's screening", "method": {"name": "a dielectric-dependent hybrid, starting from the crystal as relaxed in r²SCAN+rVV10", "program": "dft", "run_in": "DD-r²SCANH", "in_general": "DD-r²SCANH is r²SCAN with a share 1/ε∞ of exact exchange at every range. Elements beyond Ni bring spin–orbit coupling, except beside some lanthanides. Zero-point motion, narrowing wide gaps by up to 1 eV, is omitted. Allowing for both, over 39 solids (Riemelmoser et al., 2026, Nat. Commun. 17, 8323) its mean error was 0.1 eV for gaps under 4.5 eV and 0.4 above. HSE06 rivals it only below 2 eV. The DFT code gives the permittivity and the levels, and our own scripts find the band edges among them.", "caveats": ["This hybrid has no fitted number, but its authors chose r²SCAN as its base by agreement with measured band gaps, and this crystal may have been among those compared.", "Our PAW files hold the 4f electrons of Sm in the core, as those of a trivalent ion, so its 4f moments and levels are left out unless a method treats that shell by name."]}, "notes": ["The 4f electrons of Sm are held in the core, so this is the gap between the other bands, and any 4f level inside it is missed. The hybrid's stated error wasn't measured on such crystals.", "The DFT code can't include spin–orbit coupling with that core."], "values": {"band_gap_by_DD-r²SCANH_in_eV": 3.67, "excess_of_the_least_direct_gap_over_the_band_gap_by_DD-r²SCANH_in_eV": 0.02, "electronic_permittivity_by_r²SCAN": 5.16}, "structure": {"cell": {"a": 4.306, "b": 15.795, "c": 11.225}, "sites": [["Cs", "4c", 0, 0.2572, 0.25], ["Sm", "4a", 0, 0, 0], ["Cd", "4c", 0, 0.5419, 0.25], ["Se", "4c", 0, 0.9399, 0.25], ["Se", "8f", 0, 0.3771, 0.5483]], "relaxed_in": "r²SCAN+rVV10", "starting_structure": "a measured one from the Crystallography Open Database"}, "notes_on_the_results": {"notes": ["The DFT code calculated the crystal as relaxed in r²SCAN+rVV10, with no atom moved, in the dielectric-dependent hybrid DD-r²SCANH, which here is r²SCAN with 19.4% exact exchange at every range.", "That share is the inverse of the electronic permittivity, which by perturbation theory in r²SCAN is 5.16, the mean of the principal values 4.21, 5.61 and 5.66.", "Band gap in DD-r²SCANH, without spin–orbit coupling: 3.67 eV, indirect, from Γ to the zone-boundary point k = (0, 1, 0). The least direct gap is 3.69 eV, at Γ. Here k is in the reciprocal axes of the conventional cell."]}, "run_times": {"this_calculation": ["r²SCAN DFPT permittivity and Born charges with their ground state (12 atoms, 40 k-points, 80-point k-mesh for the field's response in a reduced basis): 2.4 min on 16 vCPUs (AMD EPYC).", "r²SCAN-based global hybrid single point with band energies (12 atoms, 24 k-points, bands at 3 k-points): 2.5 min on 16 vCPUs (AMD EPYC).", "Together these used 78 vCPU-minutes."]}}